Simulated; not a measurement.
{"formula": "BaPd5Bi3", "space_group": "Cmcm", "property": "plasma frequency and Fermi velocity", "method": {"name": "r²SCAN", "program": "The DFT code and BoltzTraP2 26.3.1", "known_error": "In our tests on 28 metals, its plasma frequencies missed the measured ones by 13% in the median and were mostly too high, most of all in the magnets Fe and FeSn, at 1.7 and 2.6 times the measured."}, "notes": ["BoltzTraP2 interpolated the bands from 648 irreducible k-points. The sums over the Fermi surface are at 300 K, without spin–orbit coupling. The plasma frequency is Drude's, unscreened. All electrons are taken to have one mean free path λ, which isn't calculated. Correlations that make electrons heavier are left out."], "structure": {"cell": {"a": 4.377, "b": 14.183, "c": 13.575}, "sites": [["Ba", "4c", 0, 0.1726, 0.25], ["Pd", "4a", 0, 0, 0], ["Pd", "8f", 0, 0.1877, 0.5684], ["Pd", "8f", 0, 0.4567, 0.1446], ["Bi", "4c", 0, 0.8956, 0.25], ["Bi", "8f", 0, 0.3753, 0.5407]], "relaxed_in": "r²SCAN", "starting_structure": "a calculated one from the Alexandria database"}, "values": {"plasma_frequency_eV": 2.88, "rms_fermi_velocity_1e5_m_per_s": 4.12, "resistivity_times_mean_free_path_1e-16_ohm_m2": 26.8, "lowest_plasma_frequency_eV": 2.38, "highest_plasma_frequency_eV": 3.41, "resistivity_times_mean_free_path_along_best_axis_1e-16_ohm_m2": 21.0, "resistivity_times_mean_free_path_along_worst_axis_1e-16_ohm_m2": 38.1}, "ground_state": {"method": "r²SCAN", "program": "dft", "energy_above_hull_meV_per_atom": 31, "magnetic_order": "none"}, "notes_on_the_results": {"notes": ["The plasma frequency is 3.41 eV along a, 2.74 along c and 2.38 along b, with a root mean square of 2.88. On their own k-mesh, these sums have 0.44 states per eV and atom at the Fermi level.", "The resistivity times λ is 21.0 × 10⁻¹⁶ Ω m² along a, 26.3 along c and 38.1 along b, with a harmonic mean of 26.8."]}, "run_times": {"this_property": ["r²SCAN single point with band energies, 7 runs (18 atoms, 108 k-points): from 12 s (bands at 50 k-points) to 2.2 min (bands at 320 k-points) on 16 vCPUs, summing to 7.5 min.", "BoltzTraP2, band interpolation and Boltzmann transport, 4 runs (18 atoms, 10 bands): from 2 s (50 irreducible k-points) to 6 s (648 irreducible k-points) on 4 vCPUs (AMD EPYC), summing to 14 s.", "Together these used 2.0 vCPU-hours."]}}